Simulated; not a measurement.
{"formula": "NbVO4", "space_group": "P2_1/c", "property": "magnetic ordering temperature, exchange couplings and magnons", "method": {"name": "r²SCAN+U (U = 1 eV on V) fit to collinear orders' energies, with a classical Monte Carlo", "program": "The DFT code and UppASD 6.0.2", "known_error": "On oxides and fluorides with a U it was mostly too low, and came within a quarter of the measured ordering temperature for 7 of 9 in our first test but only 1 of 11 in a second, where it gave 0.1 to 2 times the measured one, and it was far too high for a ferromagnetic iodide."}, "notes": ["The couplings are from the energies of collinear orders, with the relaxed crystal held. 21 runs were made, in cells of up to 24 atoms. The k-meshes have 60 to 120 points.", "The magnons are from linear spin-wave theory without anisotropy.", "The Curie–Weiss temperature is much rougher than an ordering temperature, and can have the wrong sign where couplings compete.", "A coupling's neighbours are the number of such pairs that an atom of its first site has, on average.", "With the same couplings, quantum spins S would have mean-field and Curie–Weiss temperatures (S + 1)/S times as large as these classical ones.", "With a U the couplings and magnons may still be too strong. Classical spins order too low, which can hide that in the temperature.", "The remaining notes are on the crystal's structure and ground state.", "In our tests on oxides, the gap in r²SCAN with a U missed measured ones by 0.5 eV on average, and was about as often too wide as too narrow.", "r²SCAN+U can choose the wrong magnetic order, or give one to a crystal that really has none."], "caution": "The crystal's structure or ground state is in some doubt; see the notes after the results.", "values": {"neel_temperature_K": 87, "mean_field_temperature_K": 128, "curie_weiss_temperature_K": 92, "model_keeps_the_order": true, "magnon_bandwidth_meV": 62, "fastest_magnon_speed_km_per_s": 5.0, "slowest_magnon_speed_km_per_s": 3.5, "mean_spins_with_what_they_induce_μB": {"V": 2.0}, "chief_couplings": [{"pair": "V–V", "distance_Å": 3.65, "neighbours": 4, "spins": "parallel", "J_meV": 7.2}, {"pair": "V–V", "distance_Å": 4.69, "neighbours": 2, "spins": "parallel", "J_meV": 0.26}, {"pair": "V–V", "distance_Å": 5.58, "neighbours": 2, "spins": "parallel", "J_meV": 0.13}, {"pair": "V–V", "distance_Å": 5.6, "neighbours": 2, "spins": "opposed", "J_meV": -0.04}, {"pair": "V–V", "distance_Å": 5.63, "neighbours": 4, "spins": "opposed", "J_meV": -0.03}, {"pair": "V–V", "distance_Å": 6.06, "neighbours": 2, "spins": "opposed", "J_meV": -1.29}, {"pair": "V–V", "distance_Å": 7.29, "neighbours": 2, "spins": "parallel", "J_meV": -0.54}, {"pair": "V–V", "distance_Å": 7.31, "neighbours": 2, "spins": "opposed", "J_meV": -0.91}]}, "structure": {"cell": {"a": 5.602, "b": 4.691, "c": 5.581, "beta": 114.42}, "sites": [["Nb", "2a", 0, 0, 0], ["V", "2d", 0.5, 0, 0.5], ["O", "4e", 0.1454, 0.203, 0.3412], ["O", "4e", 0.342, 0.6974, 0.6444]], "relaxed_in": "r²SCAN+U (U = 1 eV on V)", "starting_structure": "a calculated one from the Alexandria database"}, "ground_state": {"method": "r²SCAN+U", "program": "dft", "energy_above_hull_meV_per_atom": 15, "magnetic_order": "antiferromagnetic"}, "notes_on_the_results": {"notes": ["They are fitted to E = −Σ J e·e over pairs of unit vectors, so a positive J favours parallel spins. There are 8 couplings, out to 7.3 Å, which take in those of longer bonds. The fit has no separate term for 2 bonds within that reach, the shortest at 7.29 Å, so their couplings are either missing or taken in by others. The fit misses the energies by 0.04 meV per spin, where those energies span 33 meV per spin.", "All of one atom's couplings add up to: V +33.1 meV. In such a sum each counts as positive where it favours this order. In the model, parallel spins lie 4.6 meV per spin above this order, with the structure held.", "In the model this order is stable against every small turn, so no spiral, canting or other order lies lower.", "The remaining notes are on the crystal's structure and ground state.", "The crystal lies 15 meV per atom above another structure of this formula, one from OQMD in space group C2/m."]}, "run_times": {"this_property": ["r²SCAN+U single point, 20 runs (spin-polarised): from 11 s (12 atoms, 120 k-points) to 39 s (24 atoms, 81 k-points) on 16 vCPUs (AMD EPYC), summing to 6.6 min.", "r²SCAN+U single point (12 atoms, 120 k-points, spin-polarised): 27 s on 4 vCPUs (AMD EPYC).", "UppASD, classical Heisenberg Monte Carlo temperature scan with the model's ground state and spin waves (4 spins and 40 couplings per cell, supercells of some thousands of spins): 50 s on 16 vCPUs (AMD EPYC).", "Together these used 2.0 vCPU-hours."]}}